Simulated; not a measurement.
{"formula": "CsNaTiF6", "space_group": "Pbcm", "property": "electric field gradients and quadrupole couplings", "method": {"name": "r²SCAN", "program": "dft", "known_error": "In our tests on 74 crystals, 83 quadrupole couplings of various elements lay typically 10% from the measured ones, and within 25% four times in five, though small ones can be far off."}, "notes": ["The gradients are for atoms at rest. Vzz is the tensor's principal value of largest size. A coupling is the size of eQVzz/h, for the isotope's tabulated quadrupole moment Q (Stone, IAEA, INDC(NDS)-0833, 2021). A site's number counts its element's sites in the structure's order.", "The remaining notes are on the crystal's structure and ground state.", "The gap of a halide in r²SCAN is typically 25 to 35% too narrow, by our tests."], "caution": "Some of these results are doubtful; see the notes after them.", "structure": {"cell": {"a": 6.591, "b": 10.915, "c": 8.315}, "sites": [["Cs", "4c", 0.1675, 0.25, 0], ["Na", "4d", 0.2964, 0.5697, 0.25], ["Ti", "4d", 0.273, 0.9233, 0.25], ["F", "4d", -0.002, 0.4751, 0.25], ["F", "4d", 0.182, 0.7606, 0.25], ["F", "4d", 0.3601, 0.0882, 0.25], ["F", "4d", 0.4522, 0.3771, 0.25], ["F", "8e", 0.2697, 0.5751, 0.5258]], "relaxed_in": "r²SCAN", "starting_structure": "a calculated one from the Materials Cloud three-dimensional crystals database, as copied in the data set Massive Atomic Diversity"}, "values": {"sites": {"Cs": {"Vzz_1e21_V_per_m2": 2.24, "asymmetry": 0.74, "isotope": "133Cs", "quadrupole_coupling_size_MHz": 0.186, "highest_NQR_line_MHz": 0.037}, "Na": {"Vzz_1e21_V_per_m2": -0.198, "asymmetry": 0.39, "Vzz_axis": "at 58° to its shortest bond (to F)", "isotope": "23Na", "quadrupole_coupling_size_MHz": 0.498, "highest_NQR_line_MHz": 0.255}, "Ti": {"Vzz_1e21_V_per_m2": 1.28, "asymmetry": 0.99, "isotope": "49Ti", "quadrupole_coupling_size_MHz": 7.65, "highest_NQR_line_MHz": 1.47}, "F1": {"Vzz_1e21_V_per_m2": 4.84, "asymmetry": 0.36}, "F2": {"Vzz_1e21_V_per_m2": 4.75, "asymmetry": 0.3}, "F3": {"Vzz_1e21_V_per_m2": 4.53, "asymmetry": 0.29}, "F4": {"Vzz_1e21_V_per_m2": 4.5, "asymmetry": 0.29}, "F5": {"Vzz_1e21_V_per_m2": 4.79, "asymmetry": 0.08}}}, "ground_state": {"method": "r²SCAN", "program": "dft", "energy_above_hull_meV_per_atom": 0, "magnetic_order": "none"}, "notes_on_the_results": {"notes": ["Where the asymmetry is near 1, Vzz's sign and axis say little."]}, "run_times": {"this_property": ["r²SCAN single point with electric field gradients (36 atoms, 72 k-points): 13 s on 16 vCPUs (AMD EPYC)."]}}